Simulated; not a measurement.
{"formula": "RbZn4(BO3)3", "space_group": "P2/c", "property": "doping limits", "method": {"name": "r²SCAN supercells of the charged native defects, at one k-point, corrected for their size, and set against HSE06's band edges", "program": "VASP 6.6.1, with our DFT code for the band edges and the permittivity, and pydefect 0.10.1 for the correction", "known_error": "Where two crystals' limits differed by 0.75 eV or more, the one with the lower value had reached the higher measured carrier density in 26 of 26 p-type pairs, mostly against three oxides, and 36 of 47 n-type ones, and in wide gaps the limits can be too hopeful by 0.7 eV or more."}, "notes": ["The limits are from vacancies of Rb, Zn, B and O; the vacancy of a whole BO₃ ion; interstitial Rb, Zn, B and O; the antisites O on Rb, O on Zn, O on B, Rb on O, Zn on O, Zn on Rb, B on O, B on Zn and Zn on B. Of the sites of O, only three were calculated. Net charges are in brackets, with any spin. With its electrons paired, each is taken at its usual charges, or, if it has none, at growing charges of both signs, up to one that is too great for it, and beyond 4 only as far as its ions' full charges lead. Unpaired electrons are tried where one of those states has a level for them. A listed state needn't be the defect's stable one anywhere in the gap, and at a high charge may include carriers that the host traps beside it. No molecular ion was calculated as an interstitial. The supercell has 68 atoms, and its images lie 8.5 Å apart. There, at one mean-value k-point, away from Γ, VASP relaxed 163 defect structures with PBEsol, and then, with r²SCAN, each defect's best at each charge that it held. A relaxation stops, often at its first step in the second functional, once it is predicted to gain under 4 meV more in the first or 8 meV in the second, and that gain is counted. One that runs out of steps may have up to 50 meV left. The size correction (after Kumagai and Oba) uses a static permittivity of 6.7 to 8.2 by axis.", "A limit is the Fermi level at which the first of these native defects costs nothing, and says nothing of whether a dopant dissolves or is shallow.", "The remaining notes are on the crystal's structure and ground state.", "The gap in r²SCAN is typically 20 to 30% too narrow, by our tests."], "caution": "Some of these results are doubtful; see the notes after them.", "structure": {"cell": {"a": 6.854, "b": 5, "c": 12.696, "beta": 92.46}, "sites": [["Rb", "2e", 0, 0.2289, 0.25], ["Zn", "4g", 0.209, 0.3348, 0.5609], ["Zn", "4g", 0.487, 0.1494, 0.1246], ["B", "2f", 0.5, 0.6538, 0.25], ["B", "4g", 0.1897, 0.1531, 0.9535], ["O", "2f", 0.5, 0.3773, 0.25], ["O", "4g", 0.0436, 0.2525, 0.8914], ["O", "4g", 0.2628, 0.1057, 0.4381], ["O", "4g", 0.2737, 0.2956, 0.0378], ["O", "4g", 0.4065, 0.2087, 0.669]], "relaxed_in": "r²SCAN", "starting_structure": "a measured one from the Crystallography Open Database"}, "values": {"host_band_gap_eV": 4.76, "p_type_limit_above_valence_band_eV": 0.79, "n_type_limit_below_conduction_band_eV": 0.22, "growth_for_these_limits": "the best for each doping", "are_only_lower_bounds": true}, "ground_state": {"method": "r²SCAN", "program": "our DFT code", "energy_above_hull_meV_per_atom": 4, "magnetic_order": "none"}, "notes_on_the_results": {"notes": ["Aligned by the mean electrostatic potential, HSE06's valence-band top lies 0.91 eV below r²SCAN's, and its conduction-band bottom 0.41 eV above r²SCAN's, whose gap is 3.44 eV with the supercell's settings. The chemical potentials are bounded by the crystal's competing phases, calculated in our DFT code with r²SCAN at 0 K, and by O₂ at 1000 K and 1 bar, with free energies from CODATA and the NIST-JANAF tables. Any lower form of its own formula is ignored. These energies put the crystal 4 meV per atom above its competing phases of other formulas, which is within the functional's error, so it is taken as level with them, which narrows the chemical potentials' range or fixes them.", "p-type limit: 0.79 eV, counted from the valence-band top into the gap. With the Fermi level there, interstitial Zn (2+) costs nothing. This is with chemical potentials, counted from the elements at 0 K, of −2.75 eV for Rb, −2.17 eV for Zn, −5.02 eV for B and −1.10 eV for O, in equilibrium with O₂ gas at 1000 K and 1 bar, solid ZnO from the Materials Project, solid Rb₂B₄O₇ from the Materials Project and solid Zn₄B₆O₁₃ from the Materials Project.", "In that growth, with the Fermi level at the valence-band top, the formation energies, in the order in which the donors would pin it, are −1.58 eV for interstitial Zn (2+), −0.73 eV for B on Zn (+), −1.01 eV for interstitial B (3+), −0.86 eV for Rb on O (3+), −0.78 eV for the BO₃ vacancy (3+), −0.23 eV for the O vacancy (2+), 0.00 eV for Zn on Rb (+), 0.73 eV for Zn on O (4+), 0.30 eV for interstitial Rb (+), 3.32 eV for B on O (5+), 1.36 eV for the BO₃ vacancy (2+, spin 1/2), 2.17 eV for Zn on O (3+, spin 1/2), 3.64 eV for B on O (4+, spin 1/2), 1.86 eV for Rb on O (2+, spin 1/2), 2.00 eV for Zn on O (2+), 3.33 eV for B on O (3+), 1.63 eV for interstitial Zn (+, spin 1/2), 2.21 eV for the O vacancy (+, spin 1/2), 5.85 eV for B on O (2+, spin 1/2), 3.99 eV for Rb on O (+), 4.36 eV for O on Rb (+), 4.51 eV for O on B (+), 5.07 eV for Zn on O (+, spin 1/2) and 8.06 eV for B on O (+). Where a defect costs more at a greater charge, by these energies it never takes that charge with the Fermi level in the gap. For a lower form of Zn on O (4+), a lower form of B on O (3+) and a lower form of B on O (5+) there is only a rough estimate from PBEsol, by which each would pin the Fermi level later. Interstitial Zn (2+) has 3 O at 1.85 to 1.98 Å.", "n-type limit: 0.22 eV, counted from the conduction-band bottom into the gap. With the Fermi level there, the Rb vacancy (−) costs nothing. This is with chemical potentials, counted from the elements at 0 K, of −1.66 eV for Rb, 0.00 eV for Zn, −1.76 eV for B and −3.27 eV for O, in equilibrium with elemental Zn, solid ZnO from the Materials Project, solid Rb₂B₄O₇ from the Materials Project and solid Zn₄B₆O₁₃ from the Materials Project.", "In that growth, with the Fermi level at the conduction-band bottom, the formation energies, in the order in which the acceptors would pin it, are −0.22 eV for the Rb vacancy (−), −0.38 eV for the Zn vacancy (2−), −0.05 eV for interstitial O (2−), 0.72 eV for O on Rb (3−), 0.98 eV for O on Zn (4−), 1.57 eV for the B vacancy (3−), 2.07 eV for O on Zn (3−, spin 1/2), 0.90 eV for Zn on B (−), 2.43 eV for O on Rb (2−, spin 1/2), 3.81 eV for B on O (3−), 2.88 eV for Zn on O (2−), 5.94 eV for Zn on O (4−), 3.37 eV for the B vacancy (2−, spin 1/2), 5.20 eV for Zn on O (3−, spin 1/2), 5.48 eV for O on B (3−), 3.96 eV for O on Zn (2−), 6.04 eV for Rb on O (3−), 2.09 eV for interstitial O (−, spin 1/2), 4.26 eV for B on O (2−, spin 1/2), 2.49 eV for the Zn vacancy (−, spin 1/2), 6.56 eV for O on B (2−, spin 1/2), 3.71 eV for Zn on O (−, spin 1/2), 4.25 eV for Rb on O (−), 4.38 eV for O on Rb (−), 4.57 eV for B on O (−), 6.65 eV for O on Zn (−, spin 1/2) and 8.34 eV for O on B (−). Where a defect costs more at a greater charge, by these energies it never takes that charge with the Fermi level in the gap. For O on B (5−), a lower form of Rb on O (3−), Rb on O (2−) and a lower form of Zn on O (4−) there is only a rough estimate from PBEsol, by which each would pin the Fermi level later. Around the Rb vacancy (−), its 10 nearest O (at first 2.99 to 3.51 Å away) move about 0.1 Å outwards, its 2 nearest B (at first 3.42 Å away) move about 0.05 Å outwards, and its 2 nearest Zn (at first 3.59 Å away) move about 0.05 Å inwards.", "HSE06 often falls short in a gap this wide. DD-RSH-CAM, a hybrid whose exact exchange follows the crystal's screening in r²SCAN, puts the band edges 7.3 eV apart, by our DFT code and without spin–orbit coupling. In oxides that is often 0.5 eV or more too wide. With its edges in place of HSE06's, the same defects would give a p-type limit of 2.64 eV and an n-type limit of 0.91 eV. That can't be trusted across so large a difference, but the limits from HSE06 are probably too hopeful.", "The BO₃ vacancy (4+), O on Rb (3+), O on Rb (2+), O on Zn (2+), O on Zn (+), O on B (3+) and O on B (2+) are left out, since each doesn't hold that charge here, and takes electrons from the valence band or from distant atoms. Whether a defect holds a charge was tested only in PBEsol or r²SCAN, so a state that is left out might be held with the Fermi level between r²SCAN's band edge and HSE06's. The p-type limit lies beyond r²SCAN's own band edge, so such a state could pin the Fermi level sooner."]}, "run_times": {"this_property": ["Our DFT code, r²SCAN single point (34 atoms, 24 k-points): 45 s on 4 vCPUs (Intel Xeon).", "Our DFT code, HSE06 single point with band energies (34 atoms, 18 k-points, bands at 1 k-point): 2.6 min on 16 vCPUs (Intel Xeon).", "Our DFT code, r²SCAN single point with band energies (34 atoms, 50 k-points, bands at 4 k-points): 18 s on 16 vCPUs (Intel Xeon).", "Our DFT code, r²SCAN DFPT Γ-point phonons, permittivity and Born charges with their ground state (34 atoms, 24 k-points, further k-points of its own for the field's response): 3.3 min on 16 vCPUs (Intel Xeon).", "pydefect, finite-size charge corrections, 214 runs: 1 to 3 s each on 4 vCPUs, summing to 8.3 min.", "Our DFT code, r²SCAN DFPT permittivity and Born charges with their ground state (34 atoms, 24 k-points, further k-points of its own for the field's response): 67 s on 16 vCPUs (Intel Xeon).", "Our DFT code, RPA@r²SCAN dielectric matrix at one q-point with its ground state (34 atoms, 2 k-points, 1,813 empty bands, 150 eV screening cutoff): 2.0 min on 16 vCPUs (Intel Xeon).", "Our DFT code, DD-RSH-CAM single point (34 atoms, 18 k-points): 2.5 min on 16 vCPUs (Intel Xeon).", "Our DFT code, DD-RSH-CAM's screened stand-in single point with band energies (34 atoms, 18 k-points, bands at 1 k-point): 3.0 min on 16 vCPUs (Intel Xeon).", "Its runs, timed or not, include those on the perfect crystal, and any on an element, but not those behind its hull of competing phases."]}}